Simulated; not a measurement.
{"formula": "ZrSiS", "space_group": "P4/nmm", "property": "the elastic constants, and the bulk, shear and Young's moduli", "method": {"name": "small strains, starting from the crystal as relaxed in rVV10", "program": "VASP 6.6.1", "run_in": "rVV10", "as_run": ["VASP strained the relaxed crystal, in rVV10."], "in_general": "The cell is strained slightly along each independent direction, its atoms are relaxed, and the elastic constants are read from the stresses, in the ground state's own method and magnetic order. The moduli are Hill's means for a dense polycrystal at 0 K. They say how a perfect crystal gives at first, and nothing of when it yields or breaks. Our DFT code, VASP or ABINIT gives the forces and stresses, and our own scripts fit the constants to them. Outside our DFT code they also relax the atoms, and they correct VASP's stress for its cutoff."}, "notes": ["VASP strained the relaxed crystal, in rVV10."], "values": {"bulk_modulus_in_GPa": 122, "shear_modulus_in_GPa": 84, "Young's_modulus_in_GPa": 205}, "structure": {"origin_choice": 2, "cell": {"a": 3.579, "c": 8.212}, "sites": [["Zr", "2c", 0.25, 0.25, 0.2674], ["Si", "2a", 0.75, 0.25, 0], ["S", "2c", 0.25, 0.25, 0.6226]], "relaxed_in": "rVV10", "starting_structure": "a measured one from the Crystallography Open Database"}, "notes_on_the_results": {"notes": ["Elastic constants in GPa (atoms relaxed under strains of about 2%, x along a and y in the plane of a and b): C₁₁ = 245, C₁₂ = 66.3, C₁₃ = 77.3, C₃₃ = 178, C₄₄ = 82.8, C₆₆ = 117.", "A polycrystal, by Hill's mean: bulk modulus 122 GPa, shear modulus 84.2 GPa, Young's modulus 205 GPa, Poisson's ratio 0.22."]}, "run_times": {"this_calculation": ["The learned potential PET-OMat, finite-difference Hessian to precondition DFT's relaxation, 4 runs (6 atoms): 11 to 12 s each on 4 vCPUs (AMD EPYC), summing to 45 s.", "VASP, rVV10 relaxation in a fixed cell for the elastic constants, 4 runs (6 atoms, 3,249 k-points, 3 steps): 6.8 to 26 min each on 16 vCPUs, summing to 63 min.", "Together these used 17 vCPU-hours."]}}